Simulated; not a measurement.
{"material": "amorphous SiO₂/largely crystalline HfO₂ with an oxide layer of 75% P and 25% Ta", "family": "dipole layers between amorphous silica and largely crystalline hafnia", "design": {"dopant": "Ta", "codopant": "P", "share": 75}, "added_cations_1e14_per_cm2": {"P": 5.44, "Ta": 1.81}, "method": "Learned potentials made this structure. NEP89 quenched the two films, and PET-MAD relaxed them, and then, with every mass set to 25 u, melted the middle of the stack at 5000 K, held it at 3200 K for 4.5 ps, cooled it to 1400 K in 9 ps and then to 100 K, and relaxed it. r²SCAN at 500 eV (PAW, Γ point, dipole correction) then relaxed it for up to 12 steps, towards 0.12 eV/Å. Atoms tagged 0 stayed where the potentials put them, and those tagged 2 moved as one body. The undoped stacks' and crystalline oxides' values were calculated beforehand in the DFT code, with the same PAW files. A threshold shift is the vacuum step of a blank, which is the same stack with a layer of HfO₂, less this stack's. In trials with P alone, no chain of bonds joined the silica to the hafnia in 3 of 16 cells. The shift of such a cell is that of two separate faces with the oxide between them, and not of a bonded gate stack.", "check_against_measurements": "This method missed its check: for six elements, differences between mean shifts were 0.32 V off, where 0.25 was allowed and predicting no change gives 0.44. That supports a large change's direction, and not its size. The other quantities are unchecked.", "limits": "There is no silicon channel, gate metal or fixed charge, and the layer was put at the interface by hand. The potentials have no explicit long-range electrostatics. PET-MAD's energies favour large dipoles more than r²SCAN's do, so it probably exaggerates differences between layers. The slab's free faces can set its gap. The melt's height is fixed by an assumed volume for each oxide, which the added thickness mostly repeats.", "note": "This is one small glass. Its step scatters from glass to glass by 0.6 to 1.2 V, depending on the layer, so only the mean of many is a prediction. A state's shares are as the DFT code divides it among the atoms, and another division would give other shares.", "zero_of_the_shifts": "The blank only adds HfO₂ to HfO₂, which should shift nothing, yet its vacuum step lies 0.26 ± 0.05 V from that of the stack with no layer, for an unknown cause. So the zero of these shifts is unsure by about that much, and those from the blank were mostly more negative than the measured ones.", "r2SCAN": {"vacuum_step_hafnia_less_silica_eV": -0.348, "slab_gap_eV": 4.136, "highest_filled_state_shares": {"O": 0.95, "Si": 0.0, "Hf": 0.05, "P": 0.0, "Ta": 0.0}, "lowest_empty_state_shares": {"O": 0.41, "Si": 0.0, "Hf": 0.57, "P": 0.0, "Ta": 0.01}, "threshold_shift_V": -0.62, "largest_force_left_eV_per_angstrom": 0.102, "dopants": {"P": {"effective_coordination_number": 3.92, "oxygen_bond_angstrom": 1.537, "share_of_its_oxygens_on_Si": 0.22, "share_of_its_oxygens_on_Hf": 0.61}, "Ta": {"effective_coordination_number": 4.38, "oxygen_bond_angstrom": 1.898, "share_of_its_oxygens_on_Si": 0.0, "share_of_its_oxygens_on_Hf": 0.8}}, "Si_O_Si_bridges": 45, "oxygens_on_one_Si": 6, "O_O_bonds": 0}, "structure_from_the_learned_potentials": {"cell_angstrom": [10.5, 10.5, 30.0], "elements": "O O O Si O O Si O O Si Si Si O O Si Si O Si O Si O Si Si Si O O Si O Si O O O Si Si O O Si O O Si O O Si O O O O O O O O O O Si O Si Si O O Si O O O O O O O O Si O O O O Hf Hf O O O O O O O O Hf Hf O O Hf O O O Hf O O O O Hf Hf O O O O Hf O Hf O O O Hf O Hf Hf O O O O O Hf Hf Hf O O O Hf Hf O O Hf O Hf O O O Hf O Hf O O O O Hf O Hf O P O P Ta Ta O O O O P P O O O O O O O O P P O O O O O O O", "tags": "0110111100111100010000100000110111010111101111010000110011100111100010102121122122212112121111111122221112222122121112211221221112222211211222111111111111111111111111111111", "positions_angstrom": [[9.99, 1.163, 5.244], [6.948, 1.592, 10.839], [1.443, 0.593, 13.388], [6.334, 0.602, 7.034], [10.208, 8.486, 9.176], [9.941, 5.024, 11.931], [7.701, 2.901, 11.408], [0.704, 10.146, 10.771], [8.33, 4.993, 7.737], [7.31, 4.896, 9.001], [1.151, 2.748, 8.676], [4.705, 8.831, 9.813], [8.462, 10.024, 10.513], [2.504, 4.619, 10.53], [10.016, 8.405, 7.625], [2.273, 7.023, 6.854], [2.165, 5.665, 5.956], [10.436, 6.538, 11.59], [5.89, 4.426, 8.32], [10.462, 2.546, 6.033], [2.137, 4.033, 8.025], [7.879, 7.685, 5.811], [3.419, 5.476, 11.578], [8.198, 4.75, 6.12], [9.816, 9.944, 7.124], [5.176, 10.099, 6.482], [4.969, 8.501, 6.704], [7.59, 0.715, 6.016], [6.55, 4.837, 13.707], [7.056, 6.209, 9.929], [8.616, 7.689, 7.248], [4.93, 5.12, 11.222], [10.449, 3.511, 11.498], [9.859, 9.214, 10.55], [2.608, 6.528, 8.379], [7.832, 3.83, 10.085], [9.007, 10.452, 5.799], [1.193, 3.043, 12.424], [2.906, 6.896, 10.927], [7.051, 0.19, 10.031], [2.843, 1.127, 11.417], [3.49, 7.952, 6.26], [6.023, 6.359, 11.181], [9.597, 7.927, 11.552], [0.336, 3.348, 9.933], [5.092, 4.151, 14.278], [8.546, 9.016, 5.047], [9.223, 2.514, 11.82], [6.987, 0.029, 8.399], [0.841, 7.789, 6.903], [8.214, 6.169, 5.277], [1.482, 3.083, 5.673], [5.226, 7.719, 10.894], [2.235, 1.857, 12.707], [6.249, 7.796, 5.966], [5.566, 3.624, 6.921], [2.068, 6.056, 9.787], [6.574, 6.165, 12.69], [1.947, 1.365, 9.061], [2.477, 4.132, 6.441], [10.492, 2.224, 7.616], [7.053, 3.614, 12.715], [5.633, 10.03, 10.377], [3.184, 9.51, 9.831], [2.975, 7.905, 13.916], [5.664, 2.043, 7.234], [4.088, 3.887, 6.293], [4.992, 8.235, 8.293], [2.163, 0.23, 10.235], [6.736, 4.058, 5.873], [0.518, 6.305, 10.085], [9.41, 3.754, 5.69], [3.645, 0.28, 22.939], [9.719, 10.404, 20.843], [2.232, 5.537, 23.424], [4.958, 3.609, 18.057], [2.45, 8.91, 21.364], [8.853, 2.039, 24.904], [8.855, 9.034, 24.905], [2.561, 3.586, 19.202], [1.117, 0.288, 23.139], [6.368, 3.789, 23.139], [0.795, 9.038, 24.951], [3.708, 3.917, 20.812], [10.149, 0.287, 24.531], [8.567, 6.31, 17.409], [4.6, 2.05, 15.793], [2.233, 9.037, 23.424], [7.52, 1.92, 21.125], [8.854, 5.539, 24.906], [2.367, 10.084, 15.44], [1.032, 2.264, 19.852], [3.702, 0.948, 18.808], [10.317, 8.501, 20.669], [6.774, 8.508, 17.791], [5.335, 2.742, 20.569], [8.822, 7.289, 20.869], [5.599, 9.859, 18.47], [8.896, 7.282, 22.946], [3.603, 9.035, 24.897], [8.897, 0.283, 22.948], [0.794, 2.038, 24.952], [1.378, 6.807, 17.19], [2.615, 5.527, 21.322], [3.316, 2.483, 17.568], [6.369, 0.29, 23.138], [3.643, 3.784, 22.941], [1.115, 3.787, 23.136], [4.896, 7.287, 24.526], [9.551, 5.447, 19.765], [7.485, 9.038, 23.432], [2.231, 2.038, 23.423], [7.868, 9.011, 21.201], [6.042, 2.038, 24.952], [0.571, 5.025, 17.342], [6.623, 1.213, 18.848], [1.252, 0.318, 20.226], [4.896, 0.286, 24.524], [10.149, 3.787, 24.53], [9.81, 1.543, 17.336], [2.644, 2.125, 21.29], [1.118, 7.287, 23.138], [6.37, 7.289, 23.14], [7.025, 7.033, 16.329], [4.896, 3.787, 24.525], [6.043, 5.537, 24.953], [4.946, 5.364, 19.838], [3.199, 7.319, 20.466], [7.738, 5.529, 21.412], [7.483, 2.038, 23.43], [3.601, 2.035, 24.894], [3.603, 5.539, 24.896], [0.796, 5.536, 24.95], [10.148, 7.286, 24.53], [3.435, 2.466, 13.603], [8.712, 3.793, 20.757], [3.645, 7.283, 22.939], [4.664, 9.952, 16.741], [9.404, 0.518, 19.048], [8.894, 3.786, 22.948], [7.484, 5.538, 23.432], [6.043, 9.04, 24.952], [3.285, 0.118, 20.653], [10.135, 2.256, 21.283], [2.102, 6.665, 13.806], [1.261, 1.901, 17.813], [5.781, 4.781, 18.612], [9.328, 4.695, 17.857], [3.938, 8.674, 15.607], [8.936, 3.223, 16.705], [0.976, 6.937, 12.784], [0.115, 8.327, 16.827], [8.574, 8.092, 15.328], [6.238, 1.548, 20.289], [1.107, 0.144, 14.824], [5.519, 7.871, 15.16], [9.721, 3.084, 19.042], [7.233, 5.401, 15.015], [7.199, 4.281, 19.031], [5.479, 0.28, 20.724], [0.446, 1.277, 15.529], [5.857, 5.859, 17.556], [1.498, 6.239, 15.101], [4.064, 3.154, 14.894], [9.609, 9.014, 15.882], [2.995, 3.796, 15.77], [1.944, 7.034, 19.047], [9.047, 10.278, 16.482], [4.283, 8.823, 19.61], [0.051, 9.466, 14.625], [3.23, 7.467, 16.744], [2.971, 5.5, 13.155]]}, "structure_after_r2SCAN": {"cell_angstrom": [10.5, 10.5, 30.0], "elements": "O O O Si O O Si O O Si Si Si O O Si Si O Si O Si O Si Si Si O O Si O Si O O O Si Si O O Si O O Si O O Si O O O O O O O O O O Si O Si Si O O Si O O O O O O O O Si O O O O Hf Hf O O O O O O O O Hf Hf O O Hf O O O Hf O O O O Hf Hf O O O O Hf O Hf O O O Hf O Hf Hf O O O O O Hf Hf Hf O O O Hf Hf O O Hf O Hf O O O Hf O Hf O O O O Hf O Hf O P O P Ta Ta O O O O P P O O O O O O O O P P O O O O O O O", "tags": "0110111100111100010000100000110111010111101111010000110011100111100010102121122122212112121111111122221112222122121112211221221112222211211222111111111111111111111111111111", "positions_angstrom": [[9.99, 1.163, 5.244], [7.049, 1.548, 10.781], [1.804, 0.424, 13.357], [6.334, 0.602, 7.034], [10.234, 8.44, 9.176], [10.115, 4.987, 12.011], [7.796, 2.855, 11.338], [0.756, 10.142, 10.741], [8.33, 4.993, 7.737], [7.31, 4.896, 9.001], [1.176, 2.727, 8.671], [4.741, 8.813, 9.828], [8.503, 9.93, 10.499], [2.606, 4.57, 10.485], [10.016, 8.405, 7.625], [2.273, 7.023, 6.854], [2.165, 5.665, 5.956], [10.594, 6.514, 11.681], [5.89, 4.426, 8.32], [10.462, 2.546, 6.033], [2.137, 4.033, 8.025], [7.879, 7.685, 5.811], [3.553, 5.412, 11.507], [8.198, 4.75, 6.12], [9.816, 9.944, 7.124], [5.176, 10.099, 6.482], [4.969, 8.501, 6.704], [7.59, 0.715, 6.016], [6.722, 4.751, 13.632], [7.132, 6.228, 9.901], [8.616, 7.689, 7.248], [5.059, 5.086, 11.128], [10.566, 3.462, 11.551], [9.932, 9.168, 10.565], [2.608, 6.528, 8.379], [7.885, 3.817, 10.04], [9.007, 10.452, 5.799], [1.277, 2.921, 12.479], [3.025, 6.845, 10.894], [7.107, 0.133, 10.024], [2.933, 1.171, 11.315], [3.49, 7.952, 6.26], [6.115, 6.35, 11.167], [9.752, 7.908, 11.615], [0.428, 3.31, 9.97], [5.274, 4.139, 14.263], [8.546, 9.016, 5.047], [9.305, 2.49, 11.788], [6.987, 0.029, 8.399], [0.841, 7.789, 6.903], [8.214, 6.169, 5.277], [1.482, 3.083, 5.673], [5.301, 7.704, 10.899], [2.409, 1.8, 12.695], [6.249, 7.796, 5.966], [5.566, 3.624, 6.921], [2.131, 6.019, 9.792], [6.685, 6.11, 12.654], [1.972, 1.326, 8.988], [2.477, 4.132, 6.441], [10.492, 2.224, 7.616], [7.103, 3.531, 12.616], [5.68, 10.003, 10.393], [3.226, 9.496, 9.824], [3.327, 7.787, 13.848], [5.664, 2.043, 7.234], [4.088, 3.887, 6.293], [4.992, 8.235, 8.293], [2.211, 0.23, 10.197], [6.736, 4.058, 5.873], [0.602, 6.286, 10.144], [9.41, 3.754, 5.69], [4.539, -0.302, 22.94], [10.572, 9.792, 20.853], [3.127, 4.955, 23.425], [5.618, 3.238, 17.959], [3.362, 8.318, 21.366], [9.748, 1.456, 24.904], [9.75, 8.452, 24.906], [3.273, 3.062, 19.205], [2.012, -0.294, 23.14], [7.263, 3.207, 23.14], [1.69, 8.456, 24.952], [4.468, 3.379, 20.788], [11.044, -0.295, 24.532], [9.118, 5.898, 17.23], [5.044, 1.864, 15.548], [3.128, 8.455, 23.425], [8.338, 1.466, 21.074], [9.749, 4.957, 24.907], [2.95, 10.023, 15.365], [1.816, 1.656, 19.822], [4.46, 0.536, 18.794], [11.161, 7.907, 20.605], [7.368, 8.216, 17.626], [6.193, 2.374, 20.479], [9.66, 6.721, 20.895], [6.235, 9.572, 18.348], [9.791, 6.7, 22.947], [4.498, 8.453, 24.898], [9.792, -0.3, 22.949], [1.689, 1.456, 24.953], [1.959, 6.544, 17.21], [3.429, 5.004, 21.311], [3.981, 2.04, 17.523], [7.264, -0.292, 23.139], [4.538, 3.202, 22.942], [2.01, 3.205, 23.137], [5.791, 6.705, 24.526], [10.288, 5.035, 19.735], [8.379, 8.456, 23.432], [3.126, 1.456, 23.424], [8.741, 8.472, 21.209], [6.937, 1.455, 24.953], [1.156, 4.766, 17.324], [7.423, 0.842, 18.763], [2.097, -0.272, 20.255], [5.791, -0.296, 24.525], [11.044, 3.204, 24.531], [10.455, 1.206, 17.393], [3.474, 1.573, 21.272], [2.013, 6.704, 23.139], [7.264, 6.707, 23.141], [7.566, 6.737, 16.233], [5.791, 3.205, 24.526], [6.938, 4.955, 24.954], [5.599, 4.965, 19.764], [4.081, 6.752, 20.37], [8.58, 4.929, 21.427], [8.378, 1.456, 23.431], [4.496, 1.453, 24.895], [4.498, 4.956, 24.896], [1.691, 4.954, 24.951], [11.043, 6.704, 24.531], [3.616, 2.459, 13.55], [9.6, 3.24, 20.789], [4.54, 6.701, 22.94], [5.282, 9.759, 16.613], [10.286, 0.099, 19.126], [9.788, 3.204, 22.949], [8.378, 4.956, 23.433], [6.938, 8.457, 24.953], [4.112, -0.447, 20.662], [10.981, 1.735, 21.286], [2.376, 6.603, 13.784], [1.981, 1.384, 17.774], [6.424, 4.432, 18.493], [9.918, 4.36, 17.848], [4.479, 8.512, 15.484], [9.543, 2.859, 16.747], [1.186, 6.915, 12.834], [0.624, 8.051, 16.952], [9.154, 7.842, 15.32], [7.054, 1.152, 20.217], [1.614, -0.039, 14.818], [6.019, 7.624, 15.073], [10.512, 2.683, 19.026], [7.616, 5.186, 14.851], [7.86, 4.01, 18.872], [6.298, -0.112, 20.654], [0.922, 1.082, 15.519], [6.401, 5.56, 17.478], [1.849, 6.154, 15.102], [4.355, 3.025, 14.852], [10.165, 8.741, 15.96], [3.376, 3.54, 15.888], [2.793, 6.556, 18.985], [9.587, 10.003, 16.551], [5.06, 8.413, 19.528], [0.641, 9.21, 14.732], [3.728, 7.344, 16.622], [3.146, 5.403, 13.084]]}, "run_times": ["melt and quench of 2 cells with the learned potential PET-MAD, 64 runs (172 atoms): 2,113 to 5,304 s each on 4 vCPUs (AMD EPYC, Intel Xeon).", "r²SCAN relaxation, 128 runs (172 atoms): 117 to 1,075 s each on 16 vCPUs (AMD EPYC, Intel Xeon).", "HSE06 single point, 4 runs (172 atoms): 440 to 732 s each on 16 vCPUs (AMD EPYC, Intel Xeon)."]}